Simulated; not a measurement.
{"material": "amorphous Hf₀.₉Si₀.₁O₂ on Si₃Ge", "family": "amorphous insulators on silicon, germanium and other cubic channels", "design": {"channel": "Si3Ge", "host": "Hf", "guest": "Si", "share": 0.1, "nitrogen": 0}, "what": "one periodic stack of amorphous Hf₀.₉Si₀.₁O₂ and Si₃Ge(001), with two interfaces", "formula": "Hf34Ge24O92Si68", "method": "A stack is periodic, with two abrupt interfaces on Si₃Ge(001), and has no native oxide, interlayer, hydrogen or fixed charge. The insulator has just enough extra anions to take the electrons of the faces' cut bonds. The channel is an unstrained, ordered cell of eight atoms, and not a random alloy. The insulator was melted and quenched between the faces by the learned potential PET-MAD, with every mass set to 25 u, under restraints that keep the channel whole, its back bonds free of anions, the anions apart and the film unpolarised. Then r²SCAN relaxed it for up to about eight steps at one k-point, with the channel's inner planes held, and lined up the two sides by the potentials at their atoms. The insulator's edges are medians over 6 cells of the glass alone, which PET-MAD quenched and r²SCAN relaxed. They are from PBE0 with 1/ε∞ of exact exchange, in one snapshot of PET-MAD's zero-point and 300 K vibrations. The channel's edges are HSE06's at r²SCAN's lattice, with the valence edge raised as spin–orbit coupling raises r²SCAN's. The code is our DFT code, but for the channel's lattice and spin–orbit shift and the glass's ε∞, which are VASP's.", "check_against_measurements": {"summary": "This method failed its check, against internal photoemission from one group on 12 channels and photoemission from seven groups on silicon. Between channels, a change in the insulator's conduction edge over the channel's valence edge was 0.68 eV off (root mean square), where 0.5 was allowed and predicting no change gives 0.70. A change of insulator was 0.69 eV off for electrons, against 0.64, and 0.87 for holes, against 0.92. Without silica, both were about twice as far off as predicting no change. Against internal photoemission, the conduction edges of insulators other than silica lay 0.5 eV too low on silicon, on average, and 0.5 eV too high on germanium. Barriers for holes were 0.7 eV too high on average, and Al₂O₃'s and HfO₂'s on silicon 0.9 to 2.3 eV too high. Nine of the alloy channels weren't compared, SiGe among them. The channel's gap, which the barrier for electrons subtracts, is unchecked, as are the density, the permittivity and the bonds.", "properties": {}}, "caveats": ["The potential feels no long-range field, and it sets where the ions near the interface end up, and so the interface's dipole. Melting eight pairs again in r²SCAN moved their mean barriers by up to 0.7 eV, and the standard errors leave that out.", "A stack has a gap if r²SCAN gives it over 0.3 eV at its one k-point. The others are averaged in, and the mean is unsound if they are the majority.", "By our own rule, a cell is partly crystallised if its cations' strongest Bragg peak is over half a perfect crystal's. Glassy ones have 0.15 to 0.4 of it, and some lie between.", "The hybrid's gaps of these glasses can miss those of real films by about 2 eV either way. Silica's is 9.9 eV against a measured 8.9 (Afanas'ev and Stesmans, 2000)."], "against_photoemission": "This very pair wasn't compared. In the check's Hf₀.₉Si₀.₁O₂ on Si, the insulator's conduction edge over the channel's valence edge is 0.25 eV below one group's measured value, and the barrier for holes is 0.63 eV above one group's measured value. This design may miss by another amount.", "this_stack": {"electron_barrier_ev": 2.355, "hole_barrier_ev": 3.211, "r2scan_gap_at_one_k_point_ev": 0.209}, "mean_of_all_stacks": {"electron_barrier_ev": 2.022, "hole_barrier_ev": 3.543, "percent_with_a_gap": 90.0}, "partly_crystallised": false, "strongest_bragg_peak_of_the_cations": 0.235, "mean_atom_of_the_channel_faces": {"bonds_to_insulator_anions": 2.0, "bonds_to_insulator_cations": 0.0, "bonds_along_the_face": 0.0, "share_with_under_four_bonds": 0.062}, "largest_force_left_ev_angstrom": 0.182, "quench_ps": 13.8, "structure_from_learned_potential": {"lattice_angstrom": [[10.99, 0.0, 0.0], [0.0, 10.99, 0.0], [0.0, 0.0, 30.439]], "sites_fractional": [["Si", 0.0251, 0.0228, 0.4495], ["Si", 0.2278, 0.2223, 0.4517], ["Si", 0.9872, 0.4547, 0.4598], ["Si", 0.2517, 0.7783, 0.4497], ["Si", 0.4705, 0.9647, 0.4624], ["Si", 0.7759, 0.2549, 0.4638], ["Si", 0.4975, 0.5347, 0.4624], ["Si", 0.7267, 0.7161, 0.4567], ["Ge", 0.1191, 0.3626, 0.4064], ["Si", 0.3805, 0.1173, 0.4121], ["Ge", 0.1242, 0.8839, 0.4011], ["Si", 0.3695, 0.6317, 0.4093], ["Ge", 0.6158, 0.3702, 0.4201], ["Si", 0.8739, 0.129, 0.4094], ["Ge", 0.618, 0.8659, 0.4128], ["Si", 0.8794, 0.6134, 0.4139], ["Si", 0.994, 0.2451, 0.3602], ["Ge", 0.258, 0.0074, 0.3596], ["Si", 0.995, 0.7442, 0.3633], ["Ge", 0.2481, 0.4996, 0.3632], ["Si", 0.501, 0.2489, 0.3663], ["Ge", 0.7467, 0.9974, 0.3648], ["Si", 0.4974, 0.7481, 0.3622], ["Ge", 0.746, 0.4939, 0.3662], ["Si", 0.1236, 0.1264, 0.3159], ["Si", 0.3764, 0.3736, 0.3159], ["Si", 0.1236, 0.6264, 0.3159], ["Si", 0.3764, 0.8736, 0.3159], ["Si", 0.6236, 0.1264, 0.3159], ["Si", 0.8764, 0.3736, 0.3159], ["Si", 0.6236, 0.6264, 0.3159], ["Si", 0.8764, 0.8736, 0.3159], ["Si", 0.9986, 0.0014, 0.2718], ["Si", 0.2514, 0.2486, 0.2718], ["Si", 0.9986, 0.5014, 0.2718], ["Si", 0.2514, 0.7486, 0.2718], ["Si", 0.4986, 0.0014, 0.2718], ["Si", 0.7514, 0.2486, 0.2718], ["Si", 0.4986, 0.5014, 0.2718], ["Si", 0.7514, 0.7486, 0.2718], ["Ge", 0.1236, 0.3736, 0.2267], ["Si", 0.3764, 0.1264, 0.2267], ["Ge", 0.1236, 0.8736, 0.2267], ["Si", 0.3764, 0.6264, 0.2267], ["Ge", 0.6236, 0.3736, 0.2267], ["Si", 0.8764, 0.1264, 0.2267], ["Ge", 0.6236, 0.8736, 0.2267], ["Si", 0.8764, 0.6264, 0.2267], ["Si", 0.9986, 0.2486, 0.1805], ["Ge", 0.2514, 0.0014, 0.1805], ["Si", 0.9986, 0.7486, 0.1805], ["Ge", 0.2514, 0.5014, 0.1805], ["Si", 0.4986, 0.2486, 0.1805], ["Ge", 0.7514, 0.0014, 0.1805], ["Si", 0.4986, 0.7486, 0.1805], ["Ge", 0.7514, 0.5014, 0.1805], ["Si", 0.1236, 0.1264, 0.1354], ["Si", 0.3764, 0.3736, 0.1354], ["Si", 0.1236, 0.6264, 0.1354], ["Si", 0.3764, 0.8736, 0.1354], ["Si", 0.6236, 0.1264, 0.1354], ["Si", 0.8764, 0.3736, 0.1354], ["Si", 0.6236, 0.6264, 0.1354], ["Si", 0.8764, 0.8736, 0.1354], ["Si", 0.0051, 0.9989, 0.0901], ["Si", 0.2514, 0.2522, 0.0907], ["Si", 0.0041, 0.4985, 0.0938], ["Si", 0.2484, 0.7518, 0.0881], ["Si", 0.4964, 0.0094, 0.0936], ["Si", 0.7581, 0.241, 0.0924], ["Si", 0.4956, 0.5062, 0.09], ["Si", 0.752, 0.7457, 0.093], ["Ge", 0.1363, 0.3898, 0.0466], ["Si", 0.3893, 0.1428, 0.0468], ["Ge", 0.1138, 0.8684, 0.0395], ["Si", 0.3778, 0.6338, 0.0417], ["Ge", 0.6303, 0.3714, 0.0529], ["Si", 0.8905, 0.1293, 0.0451], ["Ge", 0.6193, 0.8753, 0.054], ["Si", 0.8919, 0.631, 0.0512], ["Si", 0.9908, 0.2869, 0.0035], ["Ge", 0.2733, 0.9984, 0.0057], ["Si", 0.983, 0.7299, 0.9907], ["Ge", 0.2326, 0.5328, 0.9889], ["Si", 0.5259, 0.2611, 0.9994], ["Ge", 0.7781, 0.9644, 0.0105], ["Si", 0.4861, 0.7887, 0.0017], ["Ge", 0.7757, 0.4888, 0.0119], ["O", 0.8628, 0.3036, 0.8431], ["O", 0.371, 0.5971, 0.8345], ["O", 0.0447, 0.1949, 0.8778], ["Hf", 0.7433, 0.2068, 0.6701], ["Si", 0.3394, 0.1685, 0.6682], ["Hf", 0.6753, 0.2803, 0.8547], ["Hf", 0.9101, 0.6166, 0.7837], ["O", 0.1084, 0.8029, 0.5649], ["O", 0.4224, 0.0101, 0.742], ["O", 0.2749, 0.8643, 0.6715], ["Si", 0.6411, 0.0774, 0.9331], ["Hf", 0.7344, 0.7549, 0.9291], ["O", 0.3692, 0.3093, 0.6926], ["Hf", 0.2088, 0.2841, 0.7445], ["O", 0.5394, 0.0079, 0.5068], ["O", 0.3814, 0.8849, 0.9883], ["O", 0.8575, 0.1712, 0.723], ["Hf", 0.1942, 0.8961, 0.6112], ["Hf", 0.6016, 0.5809, 0.8222], ["O", 0.398, 0.738, 0.6149], ["O", 0.5904, 0.7331, 0.7919], ["O", 0.1829, 0.9718, 0.7903], ["O", 0.8165, 0.3757, 0.6655], ["O", 0.7629, 0.5353, 0.8068], ["O", 0.5201, 0.442, 0.7817], ["Hf", 0.5186, 0.4363, 0.7148], ["O", 0.3495, 0.7877, 0.7606], ["O", 0.7195, 0.1449, 0.8957], ["O", 0.3962, 0.8096, 0.877], ["O", 0.5463, 0.4227, 0.8636], ["O", 0.4466, 0.5209, 0.6502], ["O", 0.5791, 0.7681, 0.962], ["Hf", 0.437, 0.5887, 0.5785], ["O", 0.3695, 0.4127, 0.5804], ["Hf", 0.3487, 0.6828, 0.6789], ["Hf", 0.6766, 0.0474, 0.5497], ["O", 0.4906, 0.3654, 0.9645], ["O", 0.7023, 0.226, 0.7912], ["O", 0.6075, 0.6281, 0.5666], ["O", 0.1413, 0.7294, 0.4812], ["O", 0.0448, 0.2534, 0.955], ["O", 0.9328, 0.4413, 0.7599], ["Hf", 0.257, 0.9413, 0.7343], ["Hf", 0.0777, 0.0615, 0.8302], ["O", 0.1082, 0.6436, 0.9881], ["Hf", 0.5317, 0.8581, 0.752], ["O", 0.895, 0.6998, 0.8473], ["O", 0.2466, 0.4291, 0.7851], ["O", 0.6116, 0.8897, 0.5872], ["Hf", 0.0385, 0.6431, 0.8829], ["O", 0.2672, 0.2224, 0.6271], ["Hf", 0.0028, 0.3542, 0.6403], ["O", 0.4255, 0.5916, 0.9194], ["O", 0.6687, 0.9908, 0.747], ["O", 0.7427, 0.1752, 0.5076], ["O", 0.8557, 0.8273, 0.9931], ["O", 0.693, 0.1317, 0.6072], ["O", 0.1259, 0.4136, 0.5924], ["O", 0.1264, 0.1208, 0.4676], ["O", 0.0731, 0.217, 0.7815], ["Hf", 0.2359, 0.4403, 0.5318], ["O", 0.4165, 0.524, 0.508], ["O", 0.0109, 0.4735, 0.8968], ["O", 0.2403, 0.1197, 0.7063], ["Hf", 0.2567, 0.6187, 0.7786], ["O", 0.618, 0.1625, 0.9771], ["O", 0.3443, 0.9652, 0.5905], ["O", 0.0878, 0.6241, 0.8106], ["Si", 0.3527, 0.6695, 0.8831], ["O", 0.0761, 0.0184, 0.623], ["Hf", 0.8091, 0.5685, 0.674], ["O", 0.6548, 0.6324, 0.8866], ["Si", 0.044, 0.7551, 0.6991], ["Hf", 0.7397, 0.7454, 0.5737], ["Hf", 0.3898, 0.3587, 0.8269], ["O", 0.792, 0.7625, 0.5025], ["O", 0.9292, 0.6634, 0.7141], ["O", 0.5066, 0.2047, 0.8386], ["O", 0.5066, 0.8044, 0.6884], ["O", 0.605, 0.2638, 0.7084], ["O", 0.2097, 0.6743, 0.8947], ["Hf", 0.4153, 0.9826, 0.8652], ["Hf", 0.2876, 0.4058, 0.6389], ["O", 0.9221, 0.6736, 0.5639], ["O", 0.8469, 0.8105, 0.7738], ["O", 0.0228, 0.8934, 0.7169], ["O", 0.7244, 0.9707, 0.9548], ["O", 0.5105, 0.0348, 0.9157], ["O", 0.9135, 0.2034, 0.6244], ["Hf", 0.8529, 0.9759, 0.7364], ["O", 0.2709, 0.2952, 0.4951], ["O", 0.2476, 0.0911, 0.9597], ["O", 0.6156, 0.6241, 0.4718], ["O", 0.0599, 0.7601, 0.646], ["O", 0.9788, 0.9491, 0.4925], ["O", 0.0112, 0.9211, 0.8637], ["O", 0.8123, 0.0026, 0.6705], ["O", 0.8806, 0.3783, 0.9851], ["Hf", 0.5798, 0.4927, 0.9256], ["O", 0.2445, 0.6081, 0.5601], ["O", 0.6609, 0.5399, 0.7091], ["O", 0.763, 0.7007, 0.6358], ["O", 0.7299, 0.8699, 0.8804], ["O", 0.3676, 0.2315, 0.7766], ["O", 0.7381, 0.381, 0.9098], ["O", 0.0733, 0.4843, 0.5022], ["Hf", 0.5399, 0.1354, 0.7747], ["O", 0.3724, 0.561, 0.7286], ["Hf", 0.918, 0.3289, 0.9058], ["Hf", 0.8562, 0.8784, 0.836], ["Hf", 0.085, 0.6248, 0.5981], ["O", 0.8263, 0.9394, 0.5647], ["O", 0.7048, 0.5682, 0.9683], ["Hf", 0.9023, 0.0274, 0.6161], ["O", 0.251, 0.0714, 0.8674], ["O", 0.8772, 0.3619, 0.4763], ["O", 0.9614, 0.5299, 0.636], ["O", 0.1637, 0.6982, 0.7239], ["O", 0.2172, 0.58, 0.6474], ["O", 0.9046, 0.0402, 0.7985], ["O", 0.5211, 0.9806, 0.8134], ["O", 0.3566, 0.8679, 0.4731], ["Hf", 0.4751, 0.9118, 0.6299], ["Hf", 0.8908, 0.2765, 0.7775], ["O", 0.2963, 0.3268, 0.8817], ["Hf", 0.1999, 0.2014, 0.9118], ["Hf", 0.9943, 0.7814, 0.5141], ["O", 0.9351, 0.705, 0.9373], ["O", 0.1263, 0.3538, 0.6878], ["O", 0.4523, 0.0797, 0.6592]]}, "structure_after_r2scan": {"lattice_angstrom": [[10.99, 0.0, 0.0], [0.0, 10.99, 0.0], [0.0, 0.0, 30.439]], "sites_fractional": [["Si", 0.0248, 0.0218, 0.4453], ["Si", 0.2273, 0.2211, 0.4469], ["Si", 0.9837, 0.4555, 0.4555], ["Si", 0.25, 0.7759, 0.4445], ["Si", 0.4677, 0.9627, 0.4565], ["Si", 0.7728, 0.255, 0.4582], ["Si", 0.4976, 0.5312, 0.4574], ["Si", 0.725, 0.7147, 0.4514], ["Ge", 0.1176, 0.363, 0.4038], ["Si", 0.3806, 0.1171, 0.4096], ["Ge", 0.123, 0.8839, 0.3977], ["Si", 0.3687, 0.6292, 0.4068], ["Ge", 0.6128, 0.3678, 0.418], ["Si", 0.8729, 0.1276, 0.4071], ["Ge", 0.6169, 0.8649, 0.4098], ["Si", 0.8804, 0.6138, 0.4115], ["Si", 0.9929, 0.2438, 0.3586], ["Ge", 0.2586, 0.0084, 0.3576], ["Si", 0.9943, 0.7433, 0.3614], ["Ge", 0.2476, 0.4987, 0.3614], ["Si", 0.5002, 0.2478, 0.3642], ["Ge", 0.7461, 0.9968, 0.363], ["Si", 0.496, 0.7465, 0.3604], ["Ge", 0.745, 0.4926, 0.365], ["Si", 0.1236, 0.1264, 0.3159], ["Si", 0.3764, 0.3736, 0.3159], ["Si", 0.1236, 0.6264, 0.3159], ["Si", 0.3764, 0.8736, 0.3159], ["Si", 0.6236, 0.1264, 0.3159], ["Si", 0.8764, 0.3736, 0.3159], ["Si", 0.6236, 0.6264, 0.3159], ["Si", 0.8764, 0.8736, 0.3159], ["Si", 0.9986, 0.0014, 0.2718], ["Si", 0.2514, 0.2486, 0.2718], ["Si", 0.9986, 0.5014, 0.2718], ["Si", 0.2514, 0.7486, 0.2718], ["Si", 0.4986, 0.0014, 0.2718], ["Si", 0.7514, 0.2486, 0.2718], ["Si", 0.4986, 0.5014, 0.2718], ["Si", 0.7514, 0.7486, 0.2718], ["Ge", 0.1236, 0.3736, 0.2267], ["Si", 0.3764, 0.1264, 0.2267], ["Ge", 0.1236, 0.8736, 0.2267], ["Si", 0.3764, 0.6264, 0.2267], ["Ge", 0.6236, 0.3736, 0.2267], ["Si", 0.8764, 0.1264, 0.2267], ["Ge", 0.6236, 0.8736, 0.2267], ["Si", 0.8764, 0.6264, 0.2267], ["Si", 0.9986, 0.2486, 0.1805], ["Ge", 0.2514, 0.0014, 0.1805], ["Si", 0.9986, 0.7486, 0.1805], ["Ge", 0.2514, 0.5014, 0.1805], ["Si", 0.4986, 0.2486, 0.1805], ["Ge", 0.7514, 0.0014, 0.1805], ["Si", 0.4986, 0.7486, 0.1805], ["Ge", 0.7514, 0.5014, 0.1805], ["Si", 0.1236, 0.1264, 0.1354], ["Si", 0.3764, 0.3736, 0.1354], ["Si", 0.1236, 0.6264, 0.1354], ["Si", 0.3764, 0.8736, 0.1354], ["Si", 0.6236, 0.1264, 0.1354], ["Si", 0.8764, 0.3736, 0.1354], ["Si", 0.6236, 0.6264, 0.1354], ["Si", 0.8764, 0.8736, 0.1354], ["Si", 0.0035, 0.9993, 0.0886], ["Si", 0.2536, 0.25, 0.0902], ["Si", 0.0001, 0.5013, 0.0929], ["Si", 0.2435, 0.7552, 0.0874], ["Si", 0.4964, 0.0097, 0.0923], ["Si", 0.7552, 0.2436, 0.091], ["Si", 0.4978, 0.5037, 0.09], ["Si", 0.7514, 0.7462, 0.0919], ["Ge", 0.1225, 0.376, 0.0459], ["Si", 0.3867, 0.1406, 0.0438], ["Ge", 0.1105, 0.871, 0.0361], ["Si", 0.387, 0.6416, 0.0427], ["Ge", 0.6272, 0.3708, 0.0489], ["Si", 0.885, 0.1276, 0.0424], ["Ge", 0.6168, 0.8743, 0.0513], ["Si", 0.8868, 0.629, 0.0477], ["Si", 0.9805, 0.2823, 0.9982], ["Ge", 0.2703, 0.9997, 0.0022], ["Si", 0.979, 0.73, 0.9881], ["Ge", 0.216, 0.5488, 0.0088], ["Si", 0.5202, 0.2604, 0.9961], ["Ge", 0.7729, 0.9629, 0.0065], ["Si", 0.4831, 0.7939, 0.9976], ["Ge", 0.7711, 0.4881, 0.0074], ["O", 0.8542, 0.299, 0.8379], ["O", 0.3662, 0.5944, 0.8282], ["O", 0.0358, 0.1894, 0.8726], ["Hf", 0.7409, 0.2078, 0.6647], ["Si", 0.3357, 0.1645, 0.6625], ["Hf", 0.6671, 0.2757, 0.8498], ["Hf", 0.9033, 0.612, 0.7775], ["O", 0.1075, 0.7957, 0.5585], ["O", 0.4175, 0.0065, 0.7352], ["O", 0.2706, 0.8634, 0.6647], ["Si", 0.6324, 0.0746, 0.9292], ["Hf", 0.729, 0.7523, 0.9265], ["O", 0.3655, 0.3034, 0.6875], ["Hf", 0.2022, 0.2788, 0.7393], ["O", 0.5361, 0.0068, 0.5009], ["O", 0.3751, 0.8839, 0.9827], ["O", 0.8498, 0.1664, 0.7177], ["Hf", 0.1871, 0.8945, 0.6047], ["Hf", 0.5952, 0.5783, 0.8182], ["O", 0.3935, 0.7335, 0.6093], ["O", 0.5826, 0.7271, 0.7857], ["O", 0.1785, 0.974, 0.7839], ["O", 0.8122, 0.3758, 0.6592], ["O", 0.7545, 0.5327, 0.8008], ["O", 0.5133, 0.44, 0.7766], ["Hf", 0.5144, 0.4347, 0.7097], ["O", 0.3426, 0.7835, 0.7525], ["O", 0.7089, 0.1403, 0.8908], ["O", 0.3899, 0.805, 0.8703], ["O", 0.5388, 0.4186, 0.8589], ["O", 0.4428, 0.5158, 0.6454], ["O", 0.5695, 0.7631, 0.9568], ["Hf", 0.4317, 0.5844, 0.573], ["O", 0.3649, 0.4087, 0.5756], ["Hf", 0.3427, 0.6804, 0.6738], ["Hf", 0.6713, 0.0468, 0.5438], ["O", 0.484, 0.3633, 0.9604], ["O", 0.6932, 0.2212, 0.7856], ["O", 0.601, 0.6286, 0.5593], ["O", 0.1379, 0.7251, 0.475], ["O", 0.0397, 0.2531, 0.9501], ["O", 0.9218, 0.4353, 0.7529], ["Hf", 0.2502, 0.9388, 0.728], ["Hf", 0.0712, 0.0566, 0.825], ["O", 0.1108, 0.6403, 0.9808], ["Hf", 0.5247, 0.8527, 0.7459], ["O", 0.8907, 0.6938, 0.8411], ["O", 0.2409, 0.4242, 0.7791], ["O", 0.6048, 0.8885, 0.581], ["Hf", 0.0302, 0.6417, 0.8786], ["O", 0.2651, 0.2194, 0.6212], ["Hf", 0.9995, 0.3539, 0.6355], ["O", 0.4174, 0.5861, 0.9133], ["O", 0.6618, 0.9853, 0.7409], ["O", 0.7375, 0.1749, 0.5018], ["O", 0.8483, 0.8249, 0.9872], ["O", 0.6982, 0.1292, 0.6017], ["O", 0.1214, 0.4074, 0.5871], ["O", 0.1265, 0.1196, 0.4628], ["O", 0.0644, 0.2125, 0.7756], ["Hf", 0.2305, 0.4333, 0.5279], ["O", 0.4175, 0.5189, 0.5028], ["O", 0.0005, 0.4706, 0.8889], ["O", 0.2335, 0.1155, 0.6995], ["Hf", 0.2501, 0.6133, 0.7727], ["O", 0.6101, 0.1616, 0.9724], ["O", 0.3389, 0.9595, 0.5836], ["O", 0.0804, 0.6195, 0.8018], ["Si", 0.3461, 0.6648, 0.8771], ["O", 0.0677, 0.0175, 0.6106], ["Hf", 0.8046, 0.5671, 0.668], ["O", 0.6483, 0.6296, 0.8822], ["Si", 0.0405, 0.7511, 0.6932], ["Hf", 0.7329, 0.7443, 0.5673], ["Hf", 0.3832, 0.3553, 0.8215], ["O", 0.7869, 0.7637, 0.4972], ["O", 0.9251, 0.6608, 0.708], ["O", 0.4985, 0.2003, 0.8334], ["O", 0.502, 0.7989, 0.6826], ["O", 0.6015, 0.2667, 0.7009], ["O", 0.2023, 0.6703, 0.8863], ["Hf", 0.4074, 0.9783, 0.8607], ["Hf", 0.2845, 0.4024, 0.6345], ["O", 0.9169, 0.6713, 0.5576], ["O", 0.8397, 0.8057, 0.7678], ["O", 0.0224, 0.889, 0.7119], ["O", 0.7151, 0.9675, 0.9509], ["O", 0.5033, 0.0299, 0.9108], ["O", 0.9129, 0.2013, 0.6223], ["Hf", 0.8461, 0.9711, 0.731], ["O", 0.273, 0.2945, 0.4896], ["O", 0.2417, 0.0881, 0.9548], ["O", 0.6162, 0.6203, 0.4656], ["O", 0.0555, 0.7575, 0.6399], ["O", 0.9781, 0.946, 0.4877], ["O", 0.009, 0.9114, 0.8567], ["O", 0.8133, 0.9908, 0.6652], ["O", 0.8747, 0.3771, 0.9794], ["Hf", 0.5735, 0.49, 0.9213], ["O", 0.2428, 0.6031, 0.5528], ["O", 0.6559, 0.5382, 0.7027], ["O", 0.7575, 0.6954, 0.6289], ["O", 0.7294, 0.8632, 0.8764], ["O", 0.3604, 0.2263, 0.7711], ["O", 0.7303, 0.3769, 0.9043], ["O", 0.068, 0.4822, 0.4985], ["Hf", 0.5309, 0.1287, 0.7702], ["O", 0.3632, 0.5545, 0.7222], ["Hf", 0.9101, 0.3259, 0.9005], ["Hf", 0.8509, 0.8722, 0.8306], ["Hf", 0.0804, 0.622, 0.5916], ["O", 0.8193, 0.9398, 0.5578], ["O", 0.7047, 0.5669, 0.9622], ["Hf", 0.8929, 0.0271, 0.6098], ["O", 0.2427, 0.0659, 0.8625], ["O", 0.8723, 0.3632, 0.4706], ["O", 0.9569, 0.5288, 0.6297], ["O", 0.1613, 0.6908, 0.7158], ["O", 0.2151, 0.5779, 0.6395], ["O", 0.8979, 0.0352, 0.7934], ["O", 0.5094, 0.9748, 0.808], ["O", 0.354, 0.8667, 0.4675], ["Hf", 0.4678, 0.9063, 0.6237], ["Hf", 0.8822, 0.2714, 0.7726], ["O", 0.2864, 0.3204, 0.8754], ["Hf", 0.1915, 0.196, 0.9067], ["Hf", 0.9911, 0.7774, 0.508], ["O", 0.9364, 0.7028, 0.9339], ["O", 0.1245, 0.3537, 0.6826], ["O", 0.448, 0.0756, 0.6525]]}, "definitions": "The barrier for holes is the channel's valence edge less the insulator's, and that for electrons is the insulator's conduction edge less the channel's. By our own rule, the glass's valence edge passes over one filled level for every 20 anions, which in oxides usually puts it 0.2 to 0.7 eV under the highest, and with nitrogen can put it further. Its conduction edge passes over up to as many empty levels that are spread over fewer than ten atoms.", "run_times": ["r²SCAN and HSE06 on the channel's crystal in our DFT code (8 atoms): 120 s on 16 vCPUs (Intel Xeon).", "melt, quench and vibrations of the glass with PET-MAD, 6 runs (99 atoms): 1,576 to 2,757 s each on 4 vCPUs (AMD EPYC).", "r²SCAN relaxation of the glass in our DFT code, 6 runs (99 atoms): 158 to 299 s each on 16 vCPUs (AMD EPYC, Intel Xeon).", "levels of the glass in our DFT code, once with HSE06 and twice with dielectric-dependent PBE0, 6 runs (99 atoms): 419 to 753 s each on 16 vCPUs (AMD EPYC, Intel Xeon).", "melt and quench of the insulator on the channel with PET-MAD, 10 runs (218 atoms): 478 to 1,137 s each on 16 vCPUs (AMD EPYC, Intel Xeon).", "r²SCAN relaxation of the stack in our DFT code, 10 runs (218 atoms): 146 to 485 s each on 16 vCPUs (AMD EPYC, Intel Xeon)."]}